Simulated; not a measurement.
{"formula": "MgRh5Zn4", "space_group": "P4/mmm", "property": "electric field gradients and quadrupole couplings", "method": {"name": "r²SCAN", "program": "dft", "known_error": "In our tests on 74 crystals, 83 quadrupole couplings of various elements lay typically 10% from the measured ones, and within 25% four times in five, though small ones can be far off."}, "notes": ["The gradients are for atoms at rest. Vzz is the tensor's principal value of largest size. A coupling is the size of eQVzz/h, for the isotope's tabulated quadrupole moment Q (Stone, IAEA, INDC(NDS)-0833, 2021). A site's number counts its element's sites in the structure's order."], "caution": "Some of these results are doubtful; see the notes after them.", "structure": {"cell": {"a": 3.009, "c": 15.001}, "sites": [["Mg", "1a", 0, 0, 0], ["Rh", "1d", 0.5, 0.5, 0.5], ["Rh", "2h", 0.5, 0.5, 0.1072], ["Rh", "2h", 0.5, 0.5, 0.3029], ["Zn", "2g", 0, 0, 0.2043], ["Zn", "2g", 0, 0, 0.4015]], "relaxed_in": "r²SCAN", "starting_structure": "a calculated one from the Alexandria database"}, "values": {"sites": {"Mg": {"Vzz_1e21_V_per_m2": 0.14, "asymmetry": 0.0, "isotope": "25Mg", "quadrupole_coupling_size_MHz": 0.687, "highest_NQR_line_MHz": 0.206}, "Rh1": {"Vzz_1e21_V_per_m2": -0.42, "asymmetry": 0.0}, "Rh2": {"Vzz_1e21_V_per_m2": 0.62, "asymmetry": 0.0}, "Rh3": {"Vzz_1e21_V_per_m2": -0.27, "asymmetry": 0.0}, "Zn1": {"Vzz_1e21_V_per_m2": -0.16, "asymmetry": 0.0, "Vzz_axis": "along c", "isotope": "67Zn", "quadrupole_coupling_size_MHz": 0.485, "highest_NQR_line_MHz": 0.146}, "Zn2": {"Vzz_1e21_V_per_m2": 0.02}}}, "ground_state": {"method": "r²SCAN", "program": "dft", "energy_above_hull_meV_per_atom": 5, "magnetic_order": "none"}, "notes_on_the_results": {"notes": ["At Zn1, a coarser mesh of k-points changes the gradient by 17%.", "At Zn2, a coarser mesh of k-points changes the gradient by 21%.", "At Mg, Rh1, Rh2 and Rh3, a coarser mesh of k-points may change the gradient by up to a quarter, or by 0.04 × 10²¹ V/m² where it is small.", "At Zn2 the asymmetry comes out as 0.00, with Vzz along c, and 67Zn's coupling and highest NQR line as 0.072 and 0.022 MHz. Only Vzz is given as a value, and it shows only that the gradient is near zero, since in a metal so small a one may be mostly the k-mesh's noise."]}, "run_times": {"this_property": ["r²SCAN single point with electric field gradients (10 atoms, 2,888 k-points): 15 s on 16 vCPUs (AMD EPYC).", "r²SCAN single point with electric field gradients (10 atoms, 1,350 k-points): 38 s on 4 vCPUs (AMD EPYC).", "Together these used 6.5 vCPU-minutes."]}}